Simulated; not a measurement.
{"formula": "Y4C3", "space_group": "I-43d", "property": "Seebeck coefficient against doping and temperature", "of": {"carriers": "electrons"}, "method": {"name": "Boltzmann equation at a constant relaxation time, on HSE06's bands with spin–orbit coupling, as our own script fitted them to its levels and r²SCAN's", "program": "The DFT code and BoltzTraP2 26.3.1", "known_error": "In our tests on 16 doped crystals with gaps under 1 eV in r²SCAN, it missed 66 measured coefficients by 20 μV/K in the median, and nine in ten by under 70."}, "notes": ["BoltzTraP2 interpolated the bands from 62 k-points that symmetry leaves distinct, and misses further points near the edges by about 1 meV.", "Each mass is that of one parabolic band with as many electrons and the same conductivity or Seebeck coefficient.", "While one sign of carrier conducts, the coefficient depends on how the relaxation time changes with energy, and not on its length. The second set of values has scattering in proportion to the density of states, which in doped crystals missed measurements by more, nearly always falling short, and sometimes had the wrong sign.", "The highest power factor is sought among the dopings of 10¹⁷ to 10²¹ per cm³ that give the coefficient the carriers' own sign, and leave the Fermi level within 0.5 eV of the gap.", "Doping only moves the Fermi level in the static crystal's bands, which is crude at 10²¹ per cm³. Phonon drag and polarons are left out, and whether the crystal can be so doped or so heated isn't calculated.", "The remaining notes are on the crystal's structure and ground state.", "In an intermetallic compound, boride, carbide or silicide of a transition metal, the gap in r²SCAN can be too wide as well as too narrow."], "caution": "Some of these results are doubtful; see the notes after them.", "values": {"net_doping_per_cm3": [1e+18, 1e+19, 1e+20, 1e+21], "seebeck_coefficient_microvolt_per_K": {"300 K": [-452, -258, -99, -30], "600 K": [-552, -356, -175, -64], "900 K": [-613, -426, -239, -104]}, "seebeck_coefficient_with_scattering_by_density_of_states_microvolt_per_K": {"300 K": [-390, -200, -50, 6], "600 K": [-482, -286, -106, 8], "900 K": [-530, -347, -158, -11]}, "conductivity_over_relaxation_time_1e18_per_ohm_m_s": {"300 K": [0.079, 0.78, 6.7, 37], "600 K": [0.064, 0.63, 5.7, 33], "900 K": [0.049, 0.48, 4.4, 27]}, "undoped_seebeck_coefficient_microvolt_per_K": {"600 K": 151, "900 K": 177}, "undoped_seebeck_coefficient_with_scattering_by_density_of_states_microvolt_per_K": {"600 K": 321, "900 K": 293}, "undoped_conductivity_over_relaxation_time_1e18_per_ohm_m_s": {"600 K": 0.00011, "900 K": 0.0079}, "undoped_carriers_of_each_sign_per_cm3": {"600 K": 720000000000000.0, "900 K": 6.3e+16}, "fermi_level_above_the_conduction_band_bottom_eV": {"300 K": [-0.07, -0.01, 0.09, 0.32], "600 K": [-0.21, -0.08, 0.06, 0.29], "900 K": [-0.38, -0.2, 0.0, 0.24]}, "conductivity_mass_in_electron_masses": {"300 K": [0.35, 0.36, 0.42, 0.77], "600 K": [0.44, 0.45, 0.5, 0.87], "900 K": [0.58, 0.59, 0.64, 1.0]}, "seebeck_mass_in_electron_masses": {"300 K": [0.72, 0.73, 0.76, 1.0], "600 K": [0.79, 0.79, 0.83, 1.1], "900 K": [0.92, 0.92, 0.96, 1.3]}, "highest_power_factor_over_relaxation_time_1e10_W_per_m_K2_s": {"300 K": 7.0, "600 K": 18, "900 K": 31}, "doping_at_that_power_factor_per_cm3": {"300 K": 5e+19, "600 K": 2e+20, "900 K": 4e+20}, "seebeck_coefficient_at_that_power_factor_microvolt_per_K": {"300 K": -142, "600 K": -143, "900 K": -145}, "gap_of_these_bands_eV": 1.13}, "structure": {"cell": {"a": 7.879}, "sites": [["Y", "16c", 0.0447, 0.0447, 0.0447], ["C", "12a", 0.375, 0, 0.25]], "relaxed_in": "r²SCAN", "starting_structure": "a calculated one from the Alexandria database"}, "ground_state": {"method": "r²SCAN", "program": "dft", "energy_above_hull_meV_per_atom": 52, "magnetic_order": "none"}, "notes_on_the_results": {"notes": ["The bands are r²SCAN's, corrected by a fit to HSE06's own levels at 34 k-points. Near the edges the fit misses a point that is left out of it by about 2 meV, on average.", "The bands have a gap of 1.13 eV, against a gap of 0.79 eV in r²SCAN with spin–orbit coupling.", "Within 0.3 eV of their bottom, the conduction bands have minima at Γ (one valley, shared by 2 bands).", "The undoped crystal's own electrons and holes change the coefficient by 10 μV/K or more up to 10¹⁸ per cm³ at 900 K, and the second set's often at heavier doping and lower temperature too. Those values hang on the gap, and on giving electrons and holes the same relaxation time.", "The undoped values hang on the gap, and the coefficient above all on the assumption that electrons and holes have the same relaxation time. At 600 and 900 K they hold only for a perfect crystal, since a real one's defects can outnumber so few carriers. At 600 K the coefficient can be tens of μV/K off, since the sums count no state over 18 kT from the Fermi level. At 300 K the gap is too wide for the sums to give them."]}, "run_times": {"this_property": ["r²SCAN+SOC single point with band energies, 5 runs (14 atoms, 5×5×5 k-mesh): from 15 s (bands at 4 k-points) to 25 s (bands at 35 k-points) on 16 vCPUs (AMD EPYC), summing to 1.8 min.", "Gaussian-process model of a hybrid's correction to the bands, 3 runs: 2 s each on 4 vCPUs (AMD EPYC), summing to 6 s.", "HSE06+SOC single point with band energies, 2 runs (14 atoms, 3×3×3 k-mesh, light settings): 4.7 min (bands at 12 k-points) and 5.3 min (bands at 18 k-points) on 16 vCPUs (AMD EPYC).", "BoltzTraP2, band interpolation and Boltzmann transport (14 atoms, 24 bands, 62 irreducible k-points): 12 s on 4 vCPUs (AMD EPYC).", "BoltzTraP2, band interpolation and search for valleys (14 atoms, 24 bands, 62 irreducible k-points): 8 s on 4 vCPUs (AMD EPYC).", "Together these used 3.2 vCPU-hours."]}}